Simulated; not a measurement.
{"formula": "Li3OBr", "space_group": "Pm-3m", "property": "Seebeck coefficient against doping and temperature", "of": {"carriers": "electrons"}, "method": {"name": "Boltzmann equation at a constant relaxation time, on r²SCAN's bands with spin–orbit coupling", "program": "The DFT code and BoltzTraP2 26.3.1", "known_error": "In our only tests with gaps over 1 eV in r²SCAN, on three oxides and TiCoSb, whose gaps reach 2.2 eV, it fell short of all 14 measured coefficients, typically by a third."}, "notes": ["BoltzTraP2 interpolated the bands from 173 k-points that symmetry leaves distinct, and misses further points near the edges by about 1 meV.", "Each mass is that of one parabolic band with as many electrons and the same conductivity or Seebeck coefficient.", "While one sign of carrier conducts, the coefficient depends on how the relaxation time changes with energy, and not on its length. The second set of values has scattering in proportion to the density of states, which in doped crystals missed measurements by more, nearly always falling short, and sometimes had the wrong sign.", "Doping only moves the Fermi level in the static crystal's bands, which is crude at 10²¹ per cm³. Phonon drag and polarons are left out, and whether the crystal can be so doped or so heated isn't calculated.", "The remaining notes are on the crystal's structure and ground state.", "The gap in r²SCAN is typically 20 to 30% too narrow, by our tests."], "caution": "Some of these results are doubtful; see the notes after them.", "values": {"net_doping_per_cm3": [1e+18, 1e+19, 1e+20, 1e+21], "seebeck_coefficient_microvolt_per_K": {"300 K": [-499, -303, -128, -38], "600 K": [-592, -395, -207, -74], "900 K": [-651, -454, -261, -107]}, "seebeck_coefficient_with_scattering_by_density_of_states_microvolt_per_K": {"300 K": [-448, -254, -92, -17], "600 K": [-539, -342, -157, -35], "900 K": [-591, -393, -202, -56]}, "conductivity_over_relaxation_time_1e18_per_ohm_m_s": {"300 K": [0.067, 0.67, 6.6, 60], "600 K": [0.065, 0.65, 6.4, 59], "900 K": [0.063, 0.63, 6.2, 58]}, "fermi_level_above_the_conduction_band_bottom_eV": {"300 K": [-0.08, -0.02, 0.06, 0.31], "600 K": [-0.23, -0.1, 0.03, 0.3], "900 K": [-0.39, -0.21, -0.02, 0.28]}, "conductivity_mass_in_electron_masses": {"300 K": [0.42, 0.42, 0.43, 0.47], "600 K": [0.43, 0.43, 0.44, 0.48], "900 K": [0.45, 0.45, 0.45, 0.49]}, "seebeck_mass_in_electron_masses": {"300 K": [1.0, 1.0, 1.1, 1.3], "600 K": [1.1, 1.1, 1.1, 1.3], "900 K": [1.1, 1.1, 1.1, 1.3]}, "highest_power_factor_over_relaxation_time_1e10_W_per_m_K2_s": {"300 K": 11, "600 K": 33, "900 K": 66}, "doping_at_that_power_factor_per_cm3": {"300 K": 1e+20, "600 K": 5e+20, "900 K": 1e+21}, "seebeck_coefficient_at_that_power_factor_microvolt_per_K": {"300 K": -128, "600 K": -103, "900 K": -107}, "gap_of_these_bands_eV": 5.15}, "structure": {"cell": {"a": 3.953}, "sites": [["Li", "3c", 0, 0.5, 0.5], ["O", "1b", 0.5, 0.5, 0.5], ["Br", "1a", 0, 0, 0]], "relaxed_in": "r²SCAN", "starting_structure": "a calculated one from the Materials Project"}, "ground_state": {"method": "r²SCAN", "program": "dft", "energy_above_hull_meV_per_atom": 40, "magnetic_order": "none"}, "notes_on_the_results": {"notes": ["The bands have a gap of 5.15 eV, against a gap of 5.17 eV without spin–orbit coupling.", "Within 0.3 eV of their bottom, the conduction bands have minima at M (3 valleys) and at Γ (one valley, 0.23 eV higher). Valleys with a barrier of under 15 meV between them count as one.", "The highest power factor is sought among the dopings of 10¹⁷ to 10²¹ per cm³ that give the coefficient the carriers' own sign, and leave the Fermi level within 0.5 eV of the gap. At 900 K it is still rising at one of those limits."]}, "run_times": {"this_property": ["r²SCAN+SOC single point with band energies, 3 runs (5 atoms, 128 k-points): from 5 s (bands at 49 k-points) to 7 s (bands at 40 k-points) on 4 vCPUs (AMD EPYC), summing to 18 s.", "BoltzTraP2, band interpolation and Boltzmann transport (5 atoms, 4 bands, 173 irreducible k-points): 6 s on 4 vCPUs (Intel Xeon).", "BoltzTraP2, band interpolation and search for valleys (5 atoms, 4 bands, 173 irreducible k-points): 3 s on 4 vCPUs (Intel Xeon).", "Together these used 1.8 vCPU-minutes."]}}